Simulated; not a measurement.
{"material": "HfO2 with Mg on 3.12% of the cation sites and compensating vacancies on 1.56% of the O sites, as a (001) film at -2% biaxial strain", "series": ["Fluorite oxides with 1 Mg on cation sites and 1 anion vacancy, in a cell of 32 formula units, as a (001) film at -2% strain: the host changes", "HfO2 with 1 X on cation sites and 1 anion vacancy, in a cell of 32 formula units, as a (001) film at -2% strain: the element X changes", "HfO2 with 1 Mg on cation sites and 1 anion vacancy, in a cell of 32 formula units, as a (001) film: the strain changes", "HfO2 with n Mg on cation sites and n anion vacancies, in a cell of 32 formula units, as a (001) film at -2% strain: the number n changes"], "method": "Plane-wave PAW DFT in our DFT code, with static nuclei, in a neutral periodic cell of 32 formula units, Hf31MgO63. Structures were searched with the learned potential PET-MAD, which also proposed the steps, and relaxed on r²SCAN+rVV10's forces at the k-point (¼, ¼, ¼). Values in r²SCAN, PBEsol and LDA are each relaxed again in that functional, on its own lattice, and HSE06's are single points on the r²SCAN+rVV10 structures. Energies, gaps and charges are taken on four k-points that include Γ, after a search for lower electronic states, which also tries spin in the main method, and in the others if the gap is narrow. A gap is between the last filled and the first empty level there, a defect's included. The smooth cutoff is centred at 570 eV, or 510 eV in HSE06. The film is a bulk cell with no surfaces, whose plane is held at this strain from the same composition's stress-free polar phase (positive is tensile). It can stretch and shear out of that plane. The polar phase's long axis is a, its polar and spacer layers alternate along b, and its polar axis is c. Space groups are those of the pure oxides. Each phase was tested for a plateau by relaxing its atoms further, towards 0.001 eV/Å, and then its cell if they moved, and any fall of over 0.5 meV per formula unit was kept. The cations are in one fixed quasi-random arrangement. Coordinations are Hoppe's effective ones, with their weighted bond lengths. PET-MAD tried each compensating vacancy or guest anion on each site in turn, separately in each stress-free phase. The search for the tetragonal phase leans against forms in which Hf and Zr lose their eighth bond, and of two searches for a sevenfold phase, one that keeps it whole is preferred to one that half collapses. Each rival phase is clamped to the same plane, in the lowest of the orientations that fit it best. The polar phase has the film's named orientation, and is listed again in its own lowest one, which is the fair match for its rivals. Lattices are in the first one's axes. The orientations that are tried follow the pure phase's shape and symmetry, so with dopants or vacancies an untried one can lie lower. The other methods keep the main one's orientations, which needn't be their lowest, as the functionals differ in how far they favour a denser one. A phase that wasn't found may last in an orientation that fits less well. Two cells' levels are lined up by the mean electrostatic potential at their O atoms. There is no vibrational, surface or interface energy.", "known_errors": ["The checks against measurements give mean differences, for r²SCAN+rVV10 unless another method is named. Our marks were set beforehand. A value's is in brackets, and changes between compositions or stresses have to be within 50% of their size, with 80% going the right way.", "The polar phase's lattice constants, against measured ones of HfO2 with Ce, Y or Zr and of ZrO2: 0.6% off on 16 values (mark 1%). This met our marks.", "The HSE06 gap, against a film of Hf0.5Zr0.5O2: 6% too high on 1 value (mark 10%). This met our marks.", "The tetragonal phase's energy over the monoclinic's at 0 K, against the heats of that change in hot HfO2 and ZrO2: 28% too high on 2 values (mark 30%); the change is 98% off. This missed our marks.", "Whether the dopants with which one lab found a high remanent polarisation (Y, La, Sr, Ba, Nd, Sm and Er) favour polar over monoclinic HfO2, at 6.25%, more than those with a low one (Al, Ga, In, Mg, Co and Ni): 42 of 42 pairs go the right way. This met our marks. The order within either group wasn't tested.", "Which way HfO2's phases move with more Y, Sr, Ba, Mg or Ce, against experiment: 5 of 6 go the right way. This met our marks. The wrong one is Mg's.", "Other dopants weren't checked, nor the effects of vacancies or strain.", "VASP's r²SCAN+rVV10 differs by 6% on 23 energies (of 36 meV per formula unit on average).", "In undoped crystals, on 33 energies (of 47 meV per formula unit on average), the differences from the RPA are 6% for r²SCAN+rVV10, 33% for r²SCAN, 13% for PBEsol, 35% for LDA and 50% for HSE06.", "A doped cell's stress-free phases are searched twice, the second time harder. So a lower form may remain.", "Another quasi-random arrangement of the dopants changed 84 energies between phases by 24% on average, and 28 meV per formula unit at most."], "energy_over_the_polar_phase_meV_per_formula_unit": {"monoclinic (P2₁/c)": {"r²SCAN+rVV10": -34.1, "r²SCAN": -49.5, "PBEsol": -48.0, "LDA": -37.0, "HSE06": -53.6, "methods_agree_on_the_sign": "yes"}, "antipolar orthorhombic (Pbca)": {"r²SCAN+rVV10": -48.6, "r²SCAN": -43.7, "PBEsol": -44.4, "LDA": -47.6, "HSE06": -53.0, "methods_agree_on_the_sign": "yes"}, "tetragonal (P4₂/nmc)": {"r²SCAN+rVV10": 53.3, "r²SCAN": 46.2, "PBEsol": 48.1, "LDA": 41.7, "HSE06": 42.0, "methods_agree_on_the_sign": "yes"}, "non-polar orthorhombic (Pbcn)": {"r²SCAN+rVV10": 45.4, "r²SCAN": 3.0, "PBEsol": 43.1, "HSE06": -26.6, "methods_agree_on_the_sign": "no among these, but there is no value in LDA"}, "best-oriented polar": {"r²SCAN+rVV10": -25.6, "r²SCAN": -24.4, "PBEsol": -24.4, "LDA": -25.7, "HSE06": -35.0, "methods_agree_on_the_sign": "yes"}}, "lowest_of_these": {"r²SCAN+rVV10": "antipolar", "r²SCAN": "monoclinic", "PBEsol": "monoclinic", "LDA": "antipolar", "HSE06": "monoclinic or antipolar (within 2 meV)"}, "changes": {"from": "HfO2 with Mg on 3.12% of the cation sites and compensating vacancies on 1.56% of the O sites, as a (001) film at 0% biaxial strain", "the monoclinic (P2₁/c) phase's energy over that of the polar phase in the film's named orientation, in meV per formula unit": {"r²SCAN+rVV10": 4.8, "r²SCAN": 3.4, "PBEsol": 5.3, "LDA": 6.6, "HSE06": 4.0, "methods_agree_on_the_sign": "yes"}, "the antipolar orthorhombic (Pbca) phase's energy over that of the polar phase in the film's named orientation, in meV per formula unit": {"r²SCAN+rVV10": -33.7, "r²SCAN": -32.4, "PBEsol": -32.1, "LDA": -33.6, "HSE06": -41.8, "methods_agree_on_the_sign": "yes"}, "the tetragonal (P4₂/nmc) phase's energy over that of the polar phase in the film's named orientation, in meV per formula unit": {"r²SCAN+rVV10": -8.3, "r²SCAN": -14.4, "PBEsol": -7.7, "LDA": -13.1, "HSE06": -14.3, "methods_agree_on_the_sign": "yes", "note": "In the other case the tetragonal cell has lost many of its eighth bonds."}, "the non-polar orthorhombic (Pbcn) phase's energy over that of the polar phase in the film's named orientation, in meV per formula unit": {"r²SCAN+rVV10": -46.0, "r²SCAN": -47.7, "PBEsol": -43.2, "HSE06": -49.7, "methods_agree_on_the_sign": "yes among these, but there is no value in LDA", "note": "The other case's record lists a doubt on this."}, "the best-oriented polar phase's energy over that of the polar phase in the film's named orientation, in meV per formula unit": {"r²SCAN+rVV10": -25.6, "r²SCAN": -24.4, "PBEsol": -24.4, "LDA": -25.7, "HSE06": -35.0, "methods_agree_on_the_sign": "yes"}, "the polar phase's gap, in eV": {"r²SCAN+rVV10": 0.02, "r²SCAN": 0.02, "PBEsol": 0.0, "LDA": 0.0, "HSE06": 0.02, "methods_agree_on_the_sign": "too close to tell"}, "the polar phase's last filled and first empty levels, in eV": {"HSE06": [0.05, 0.06]}}, "phases": {"polar orthorhombic (Pca2₁)": {"search": "PET-MAD relaxed 17 starts, of which 17 kept this phase, and r²SCAN+rVV10 refined 1.", "r²SCAN+rVV10": {"a_b_c_A": [5.118, 4.915, 5.121], "angles_deg": [89.9, 90.1, 90.0], "volume_per_cation_site_A3": 32.21, "by_element": {"Mg": {"coordination": 5.7, "bond_A": 2.09, "bader_charge_e": 1.76}, "Hf": {"coordination": 6.7, "bond_A": 2.112, "bader_charge_e": 2.72}, "O": {"coordination": 3.4, "bond_A": 2.11, "bader_charge_e": -1.37}}, "mean_anion_shifts_from_fluorite_A": {"tetragonal_along_a": 0.328, "polar_along_c": 0.288, "antipolar_along_c": 0.29}, "mean_stress_in_the_plane_GPa": -10.2, "rms_shift_from_the_pure_phase_A": 0.09}, "r²SCAN": {"a_b_c_A": [5.134, 4.927, 5.134], "angles_deg": [89.9, 90.1, 90.0]}, "PBEsol": {"a_b_c_A": [5.116, 4.915, 5.122], "angles_deg": [89.9, 90.1, 90.0]}, "LDA": {"a_b_c_A": [5.07, 4.876, 5.08], "angles_deg": [89.9, 90.2, 90.0]}, "gap_eV": {"r²SCAN+rVV10": 4.21, "r²SCAN": 4.3, "PBEsol": 3.77, "LDA": 3.73, "HSE06": 5.39}, "lowest_sites_found": [{"what": "anion vacancy", "bonded_sites": ["Hf", "Hf", "Mg"], "nearest_dopant_A": 2.0}]}, "monoclinic (P2₁/c)": {"search": "PET-MAD relaxed 20 starts, of which 20 kept this phase, and r²SCAN+rVV10 refined 4.", "r²SCAN+rVV10": {"a_b_c_A": [5.118, 4.915, 5.333], "angles_deg": [98.1, 90.0, 90.0], "volume_per_cation_site_A3": 33.21, "by_element": {"Mg": {"coordination": 5.8, "bond_A": 2.095, "bader_charge_e": 1.76}, "Hf": {"coordination": 6.6, "bond_A": 2.104, "bader_charge_e": 2.71}, "O": {"coordination": 3.4, "bond_A": 2.104, "bader_charge_e": -1.36}}, "mean_stress_in_the_plane_GPa": -10.0}, "r²SCAN": {"a_b_c_A": [5.134, 4.927, 5.361], "angles_deg": [98.2, 90.0, 90.0]}, "PBEsol": {"a_b_c_A": [5.116, 4.915, 5.345], "angles_deg": [98.4, 90.0, 90.0]}, "LDA": {"a_b_c_A": [5.07, 4.876, 5.297], "angles_deg": [98.4, 90.0, 90.0]}, "gap_eV": {"r²SCAN+rVV10": 4.44, "r²SCAN": 4.54, "PBEsol": 3.99, "LDA": 3.92, "HSE06": 5.61}, "last_filled_and_first_empty_levels'_shifts_from_the_polar_phase_eV": {"HSE06": [-0.07, 0.16]}, "lowest_sites_found": [{"what": "anion vacancy", "bonded_sites": ["Hf", "Hf", "Mg"], "nearest_dopant_A": 2.0}]}, "antipolar orthorhombic (Pbca)": {"search": "PET-MAD relaxed 17 starts, of which 17 kept this phase, and r²SCAN+rVV10 refined 1.", "r²SCAN+rVV10": {"a_b_c_A": [5.118, 4.915, 5.224], "angles_deg": [89.6, 89.8, 90.0], "volume_per_cation_site_A3": 32.85, "by_element": {"Mg": {"coordination": 5.8, "bond_A": 2.127, "bader_charge_e": 1.77}, "Hf": {"coordination": 6.7, "bond_A": 2.129, "bader_charge_e": 2.73}, "O": {"coordination": 3.4, "bond_A": 2.127, "bader_charge_e": -1.37}}, "mean_stress_in_the_plane_GPa": -0.3}, "r²SCAN": {"a_b_c_A": [5.134, 4.927, 5.234], "angles_deg": [89.6, 89.9, 90.0]}, "PBEsol": {"a_b_c_A": [5.116, 4.915, 5.223], "angles_deg": [89.6, 89.8, 90.0]}, "LDA": {"a_b_c_A": [5.07, 4.876, 5.18], "angles_deg": [89.7, 89.8, 90.0]}, "gap_eV": {"r²SCAN+rVV10": 4.34, "r²SCAN": 4.44, "PBEsol": 3.9, "LDA": 3.85, "HSE06": 5.51}, "last_filled_and_first_empty_levels'_shifts_from_the_polar_phase_eV": {"HSE06": [-0.13, -0.01]}, "lowest_sites_found": [{"what": "anion vacancy", "bonded_sites": ["Hf", "Hf", "Mg"], "nearest_dopant_A": 2.0}]}, "tetragonal (P4₂/nmc)": {"search": "PET-MAD relaxed 18 starts, of which 18 kept this phase, and r²SCAN+rVV10 refined 1.", "r²SCAN+rVV10": {"a_b_c_A": [5.118, 4.915, 5.19], "angles_deg": [89.1, 90.8, 90.0], "volume_per_cation_site_A3": 32.63, "by_element": {"Mg": {"coordination": 5.0, "bond_A": 2.071, "bader_charge_e": 1.77}, "Hf": {"coordination": 6.5, "bond_A": 2.123, "bader_charge_e": 2.73}, "O": {"coordination": 3.3, "bond_A": 2.122, "bader_charge_e": -1.37}}, "mean_stress_in_the_plane_GPa": -4.4, "rms_shift_from_the_pure_phase_A": 0.19, "share_of_Hf_and_Zr_with_eight_bonds_of_those_that_vacancies_allow": 0.81}, "r²SCAN": {"a_b_c_A": [5.134, 4.927, 5.245], "angles_deg": [87.1, 91.9, 90.0]}, "PBEsol": {"a_b_c_A": [5.116, 4.915, 5.185], "angles_deg": [89.0, 90.9, 90.0]}, "LDA": {"a_b_c_A": [5.07, 4.876, 5.124], "angles_deg": [89.3, 90.6, 90.0]}, "gap_eV": {"r²SCAN+rVV10": 4.82, "r²SCAN": 4.93, "PBEsol": 4.32, "LDA": 4.3, "HSE06": 5.99}, "last_filled_and_first_empty_levels'_shifts_from_the_polar_phase_eV": {"HSE06": [-0.1, 0.5]}, "lowest_sites_found": [{"what": "anion vacancy", "bonded_sites": ["Hf", "Hf", "Hf", "Mg"], "nearest_dopant_A": 2.0}]}, "non-polar orthorhombic (Pbcn)": {"search": "PET-MAD relaxed 17 starts, of which 17 kept this phase, and r²SCAN+rVV10 refined 1.", "r²SCAN+rVV10": {"a_b_c_A": [5.118, 4.915, 5.717], "angles_deg": [89.8, 89.8, 90.0], "volume_per_cation_site_A3": 35.95, "by_element": {"Mg": {"coordination": 4.9, "bond_A": 2.023, "bader_charge_e": 1.76}, "Hf": {"coordination": 5.7, "bond_A": 2.071, "bader_charge_e": 2.73}, "O": {"coordination": 2.9, "bond_A": 2.07, "bader_charge_e": -1.37}}, "mean_stress_in_the_plane_GPa": -3.0}, "r²SCAN": {"a_b_c_A": [5.134, 4.927, 5.744], "angles_deg": [89.8, 89.9, 90.0]}, "PBEsol": {"a_b_c_A": [5.116, 4.915, 5.722], "angles_deg": [89.8, 89.8, 90.0]}, "gap_eV": {"r²SCAN+rVV10": 4.31, "r²SCAN": 4.4, "PBEsol": 4.0, "HSE06": 5.52}, "last_filled_and_first_empty_levels'_shifts_from_the_polar_phase_eV": {"HSE06": [-0.35, -0.22]}, "lowest_sites_found": [{"what": "anion vacancy", "bonded_sites": ["Hf", "Hf", "Mg"], "nearest_dopant_A": 2.0}]}, "best-oriented polar": {"search": "PET-MAD relaxed 18 starts, of which 18 kept this phase, and r²SCAN+rVV10 refined 1.", "r²SCAN+rVV10": {"a_b_c_A": [5.118, 4.915, 5.245], "angles_deg": [89.7, 90.1, 90.0], "volume_per_cation_site_A3": 32.99, "by_element": {"Mg": {"coordination": 5.5, "bond_A": 2.105, "bader_charge_e": 1.77}, "Hf": {"coordination": 6.7, "bond_A": 2.125, "bader_charge_e": 2.73}, "O": {"coordination": 3.4, "bond_A": 2.124, "bader_charge_e": -1.37}}, "mean_stress_in_the_plane_GPa": -1.3}, "r²SCAN": {"a_b_c_A": [5.134, 4.927, 5.26], "angles_deg": [89.7, 90.1, 90.0]}, "PBEsol": {"a_b_c_A": [5.116, 4.915, 5.243], "angles_deg": [89.7, 90.1, 90.0]}, "LDA": {"a_b_c_A": [5.07, 4.876, 5.196], "angles_deg": [89.7, 90.1, 90.0]}, "gap_eV": {"r²SCAN+rVV10": 4.22, "r²SCAN": 4.31, "PBEsol": 3.8, "LDA": 3.75, "HSE06": 5.41}, "last_filled_and_first_empty_levels'_shifts_from_the_polar_phase_eV": {"HSE06": [-0.06, -0.04]}}}, "r²SCAN+rVV10_structure_of_the_polar_phase": {"cell_A": [[10.237, 0.0, 0.0], [0.0, 9.83, 0.0], [-0.025, 0.02, 10.242]], "fractional_positions": {"Mg": "0.0258 0.0289 0.0111", "Hf": "0.0180 0.0098 0.4964; 0.9847 0.2384 0.2466; 0.9847 0.2376 0.7497; 0.0158 0.5130 0.0012; 0.0179 0.5058 0.4968; 0.9844 0.7428 0.2516; 0.9898 0.7343 0.7344; 0.2309 0.0110 0.2482; 0.2274 0.0097 0.7539; 0.2655 0.2394 0.9985; 0.2677 0.2385 0.4995; 0.2330 0.5103 0.2482; 0.2342 0.5068 0.7515; 0.2621 0.7469 0.9976; 0.2682 0.7415 0.4994; 0.5188 0.0113 0.9990; 0.5180 0.0102 0.4997; 0.4828 0.2394 0.2498; 0.4834 0.2375 0.7484; 0.5109 0.5059 0.0016; 0.5172 0.5090 0.5019; 0.4805 0.7411 0.2513; 0.4819 0.7412 0.7501; 0.7365 0.0128 0.2461; 0.7378 0.0108 0.7485; 0.7717 0.2367 0.9979; 0.7679 0.2395 0.4993; 0.7337 0.5054 0.2531; 0.7339 0.5083 0.7559; 0.7499 0.7360 0.0119; 0.7652 0.7400 0.5009", "O": "0.1331 0.1528 0.1267; 0.1209 0.1491 0.3749; 0.1301 0.1456 0.6233; 0.1266 0.1580 0.8715; 0.0629 0.4161 0.1821; 0.1867 0.4117 0.4312; 0.0659 0.4118 0.6813; 0.1867 0.4179 0.9377; 0.1282 0.6521 0.1231; 0.1208 0.6474 0.3742; 0.1327 0.6443 0.6213; 0.1142 0.6478 0.8714; 0.0635 0.9150 0.1931; 0.1878 0.9136 0.4336; 0.0636 0.9108 0.6770; 0.1610 0.9059 0.9264; 0.3822 0.1022 0.1229; 0.3708 0.1017 0.3742; 0.3803 0.1007 0.6247; 0.3710 0.0991 0.8748; 0.3158 0.3386 0.1832; 0.4375 0.3359 0.4350; 0.3159 0.3368 0.6823; 0.4358 0.3356 0.9298; 0.3780 0.6041 0.1252; 0.3697 0.6019 0.3755; 0.3814 0.6022 0.6259; 0.3655 0.6054 0.8761; 0.3151 0.8399 0.1798; 0.4366 0.8374 0.4326; 0.3132 0.8370 0.6842; 0.4334 0.8408 0.9322; 0.6308 0.1486 0.1232; 0.6215 0.1470 0.3732; 0.6307 0.1479 0.6237; 0.6222 0.1470 0.8739; 0.5636 0.4118 0.1846; 0.6858 0.4123 0.4342; 0.5667 0.4132 0.6868; 0.6877 0.4168 0.9378; 0.6251 0.6432 0.1301; 0.6189 0.6475 0.3771; 0.6326 0.6466 0.6291; 0.6128 0.6458 0.8794; 0.5693 0.9085 0.1773; 0.6868 0.9121 0.4306; 0.5668 0.9120 0.6826; 0.6967 0.9116 0.9322; 0.8809 0.1049 0.1232; 0.8711 0.1017 0.3731; 0.8811 0.1022 0.6219; 0.8742 0.1006 0.8727; 0.8155 0.3376 0.1812; 0.9353 0.3361 0.4306; 0.8139 0.3378 0.6824; 0.9315 0.3479 0.9242; 0.8767 0.6030 0.1255; 0.8689 0.6024 0.3761; 0.8817 0.5981 0.6255; 0.8704 0.6387 0.8801; 0.8180 0.8397 0.1758; 0.9360 0.8344 0.4363; 0.8187 0.8371 0.6853"}}, "notes_on_the_results": {"doubts": ["Of the Hf and Zr that could have eight bonds in the tetragonal cell, fewer keep them in r²SCAN (37%) than in r²SCAN+rVV10 (81%). So that cell has distorted there, and part of the difference between the functionals is one of structure.", "In LDA, the Pbcn phase relaxed to a structure nearer to the monoclinic phase. It ended 0.17 Å rms from the pure monoclinic phase, with 0 atoms over 0.7 Å from its sites, and 26% of the way to the tetragonal phase."]}, "run_times": ["one phase's search with PET-MAD, and its r²SCAN+rVV10 relaxations in our DFT code, 5 runs (95 atoms): 520 to 981 s each on 4 vCPUs (AMD EPYC).", "one phase's search with PET-MAD, and its r²SCAN+rVV10 relaxations in our DFT code, 5 runs (95 atoms): 533 to 1,106 s each on 8 vCPUs (AMD EPYC).", "tighter r²SCAN+rVV10 relaxations of the phases in our DFT code, 7 runs (95 atoms): 55 to 185 s each on 8 vCPUs (AMD EPYC, Intel Xeon).", "one phase's r²SCAN+rVV10 relaxations in our DFT code as a clamped film, with starts and steps from PET-MAD, 6 runs (95 atoms): 139 to 445 s each on 8 vCPUs (AMD EPYC, Intel Xeon).", "r²SCAN+rVV10 single points in our DFT code, with a search for lower electronic states and Bader charges (95 atoms): 3,626 s on 8 vCPUs (Intel Xeon).", "the phases, bands and saddle relaxed again in r²SCAN, in our DFT code, with steps from PET-MAD (95 atoms): 2,271 s on 8 vCPUs (AMD EPYC).", "tighter r²SCAN relaxations of the phases in our DFT code (95 atoms): 451 s on 8 vCPUs (AMD EPYC).", "r²SCAN single points in our DFT code, with a search for lower electronic states (95 atoms): 2,208 s on 8 vCPUs (Intel Xeon).", "the phases, bands and saddle relaxed again in PBEsol, in our DFT code, with steps from PET-MAD (95 atoms): 5,751 s on 8 vCPUs (Intel Xeon).", "tighter PBEsol relaxations of the phases in our DFT code (95 atoms): 1,379 s on 8 vCPUs (Intel Xeon).", "PBEsol single points in our DFT code, with a search for lower electronic states (95 atoms): 384 s on 8 vCPUs (Intel Xeon).", "the phases, bands and saddle relaxed again in LDA, in our DFT code, with steps from PET-MAD (95 atoms): 12,361 s on 8 vCPUs (Intel Xeon).", "tighter LDA relaxations of the phases in our DFT code (95 atoms): 571 s on 8 vCPUs (Intel Xeon).", "LDA single points in our DFT code, with a search for lower electronic states (95 atoms): 189 s on 8 vCPUs (AMD EPYC).", "HSE06 single points in our DFT code, with a search for lower electronic states (95 atoms): 3,773 s on 16 vCPUs (AMD EPYC)."]}